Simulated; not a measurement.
{"formula": "BaVO2(SeO3)F", "space_group": "Pbca", "property": "band gap", "method": {"name": "HSE06, without phonons or spin–orbit coupling, but for the values that name the coupling", "program": "dft"}, "notes": ["Coordinates of k are in the reciprocal axes of the conventional cell."], "structure": {"cell": {"a": 8.394, "b": 13.133, "c": 10.134}, "sites": [["Ba", "8c", 0.1344, 0.187, 0.2324], ["V", "8c", 0.074, 0.5961, 0.9482], ["Se", "8c", 0.1748, 0.5805, 0.544], ["O", "8c", 0.0385, 0.0152, 0.3764], ["O", "8c", 0.129, 0.6026, 0.3878], ["O", "8c", 0.1451, 0.1467, 0.559], ["O", "8c", 0.1484, 0.6694, 0.8339], ["O", "8c", 0.2365, 0.046, 0.042], ["F", "8c", 0.0938, 0.7028, 0.0914]], "relaxed_in": "r²SCAN", "starting_structure": "a measured one from the Crystallography Open Database"}, "values": {"band_gap_eV": 4.57, "gap_type": "direct", "valence_top_at": "Γ", "conduction_bottom_at": "Γ", "least_direct_gap_eV": 4.57, "band_gap_with_spin_orbit_eV": 4.57}, "ground_state": {"method": "r²SCAN", "program": "dft", "energy_above_hull_meV_per_atom": 0, "band_gap_eV": 3.34, "magnetic_order": "none"}, "notes_on_the_results": {"notes": ["The conduction bands are as low at the zone-boundary point k = (0, 0, 0.5), to within 0.01 eV.", "Spin–orbit coupling doesn't change the gap in r²SCAN on this structure, and so is taken not to change HSE06's."], "on_the_method": {"known_error": "In our tests on 35 oxides of early transition metals to which it gave over 4 eV, HSE06's gap was always wider than the measured one, mostly an edge of absorption, by 1.0 eV on average."}}, "run_times": {"this_property": ["HSE06 single point with band energies (72 atoms, 4 k-points, bands at 6 k-points): 64 s on 32 vCPUs (AMD EPYC).", "r²SCAN+SOC single point with band energies (72 atoms, 12 k-points, with a search for the band edges over many further k-points): 1.8 min on 16 vCPUs (Intel Xeon).", "Together these used 62 vCPU-minutes.", "Of these, the runs added for a study of the band edges with spin–orbit coupling (methods run: r²SCAN+SOC) used 28 vCPU-minutes.", "A calculation may also rest on runs that weren't added for it."]}}